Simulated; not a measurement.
{"formula": "YMgPtAu", "space_group": "F-43m", "property": "Mössbauer parameters", "of": {"nucleus": "197Au"}, "method": {"name": "r²SCAN", "program": "dft", "known_error": "In our tests on ten salts, and no alloy, its splittings missed the measured ones by 0.4 mm/s on average, and by as much where they were small."}, "notes": ["The parameters are for atoms at rest. They are calculated with harder PAW data than usual. Velocities are for the γ ray of 77.3 keV.", "The line was fitted to shifts from −1.47 to +2.45 mm/s, so one outside that range may be further off.", "The values leave out spin–orbit coupling."], "values": {"sites": {"Au": {"isomer_shift_mm_per_s": null, "quadrupole_splitting_mm_per_s": 0}}}, "structure": {"cell": {"a": 6.794}, "sites": [["Y", "4a", 0, 0, 0], ["Mg", "4b", 0.5, 0.5, 0.5], ["Pt", "4c", 0.25, 0.25, 0.25], ["Au", "4d", 0.75, 0.75, 0.75]], "relaxed_in": "r²SCAN", "starting_structure": "a calculated one from the Alexandria database"}, "ground_state": {"method": "r²SCAN", "program": "dft", "energy_above_hull_meV_per_atom": 56, "magnetic_order": "none"}, "notes_on_the_results": {"notes": ["At Au the isomer shift comes out as +5.67 mm/s.", "By Löwdin's projections, Au's d orbitals hold 9.68 electrons. These counts move charge from anions to cations, so they compare only between sites with like neighbours, and to about 0.03 electron.", "The isomer shift is against a source in Pt, from the density at the nucleus by a straight line that is fitted to the measured shifts of 12 sites. It misses those by nearly a fifth of their range, so the shift isn't given as a value."]}, "run_times": {"this_property": ["r²SCAN single point with electric field gradients, 2 runs (4 atoms, 800 eV cutoff): 24 s (17×17×17 k-mesh) and 71 s (23×23×23 k-mesh) on 4 vCPUs (AMD EPYC).", "r²SCAN single point (4 atoms, 14×14×14 k-mesh): 14 s on 4 vCPUs (AMD EPYC).", "Together these used 7.3 vCPU-minutes."]}}